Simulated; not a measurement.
{"property": "migration barrier, by several methods", "host": "Y2O3", "host_structure": "bixbyite", "defect": "interstitial F", "charge": -1, "unpaired_electrons": 0, "definition": "The highest point of the lowest path that was found on which the guest can travel without end in at least one direction, counted from the defect's lowest form (a form is a relaxed local minimum), at a fixed charge and spin. As for diffusion in equilibrium, the path needn't pass through that form, though a guest that starts there has to get out of it first. The guest may take a host atom's site while that atom stays beside it (within 3.3 Å for the lowest form, unless the path has a lower one, and about 4.7 Å on the way, or 0.3 Å more in the larger cell). It leaves out the energy to form the defect, and any trapping at others. That path is r²SCAN's, for travel in all three dimensions. A rough first look in r²SCAN tried the charges +1 and −1. This one was taken as the lowest of those over part of the gap. It needn't be the stable one at a given Fermi level.", "in_every_method": "The structures are r²SCAN's, in fixed supercells on the host's r²SCAN lattice, and the other methods' values are at those. A method shares the doubts of those that it builds on. There is no zero-point, thermal or spin–orbit term, and the two functionals have no added dispersion term. The values are for supercells with no spin polarisation, and a state with opposite moments on two parts of the defect can be lower. A charged cell has a uniform background, and no correction, which would nearly cancel in a barrier.", "check_against_measurements": "The only measured barriers of interstitials in oxides were of H, Li and He in TiO₂, SnO₂ and In₂O₃. The methods agreed far better with each other than with those. The search can miss a lower form or path, which no later method would mend, and a measured barrier can include trapping or be along a harder direction.", "methods": [{"method": "r²SCAN", "program": "dft", "how": "Plane-wave PAW DFT, on the host's r²SCAN lattice, with the supercell fixed and all atoms free. Forms were relaxed from many starts and joined by climbing-image elastic bands, in r²SCAN at 420 eV, in 80 sites with one mean-value k-point. The search then went on from its low forms and hops in 320 sites with the Γ point. In all it took 95 relaxations and 54 bands in r²SCAN. r²SCAN's barrier is from single points on the deciding structures, at 520 eV with one mean-value k-point. Those runs were made earlier, and aren't among the times below.", "known_error": "It missed 5 measured barriers in oxides by 0.42 eV on average (at worst 1.16 too low).", "barrier_eV": 1.9}, {"method": "HSE06", "program": "dft", "how": "r²SCAN's value, plus the change from r²SCAN to HSE06 in self-consistent single points, in 80 sites at 520 eV with one mean-value k-point.", "known_error": "It missed 5 measured barriers in oxides by 0.44 eV on average (at worst 1.17 too low).", "barrier_eV": 1.88}, {"method": "RPA+ on r²SCAN's orbitals", "program": "dft", "how": "r²SCAN's value, plus the change from r²SCAN to exact exchange with random-phase correlation and a local short-range correction, evaluated once on r²SCAN's orbitals. That is for the whole cell of 80 sites at 500 eV, without the cores' correlation, at the one k-point (½, ½, 0).", "known_error": "It missed 5 measured barriers in oxides by 0.47 eV on average (at worst 1.16 too low). Another k-point moved its change by up to 0.24 eV in a test with a small gap, and by 0.03 or less in four others.", "barrier_eV": 1.97, "each_run_with_its_scf": ["15.6 minutes on 32 vCPUs, with 19 GiB", "15.3 minutes on 32 vCPUs, with 19 GiB"]}, {"method": "RPA+ on HSE06's orbitals", "program": "dft", "how": "HSE06's value, plus the change from HSE06 to exact exchange with random-phase correlation and a local short-range correction, evaluated once on HSE06's orbitals. That is for the whole cell of 80 sites at 500 eV, without the cores' correlation, at the one k-point (½, ½, 0).", "known_error": "It missed 5 measured barriers in oxides by 0.47 eV on average (at worst 1.16 too low). Other k-points moved its change by up to 0.05 eV in five hops in Si and Ge.", "barrier_eV": 1.97, "each_run_with_its_scf": ["22.0 minutes on 32 vCPUs, with 22 GiB", "19.1 minutes on 32 vCPUs, with 22 GiB"]}, {"method": "CCSD(T) embedded in RPA+", "program": "dft", "how": "The value in RPA+ on HSE06's orbitals, plus the change when coupled cluster with singles, doubles and perturbative triples replaces it for 96 electrons on and around 1 F, 5 Y and 6 O, in the same cell and at the same k-point. It keeps about 8 to 11 virtual natural orbitals for each occupied one, with an MP2 correction for more. The rest of the crystal stays in RPA+.", "known_error": "It missed 5 measured barriers in oxides by 0.46 eV on average (at worst 1.13 too low). A larger region or more virtual orbitals moved it by up to 0.03 eV in five simple closed-shell hops.", "barrier_eV": 2.01, "each_run_with_its_scf_and_rpa": ["74.4 minutes on 60 vCPUs, with 78 GiB", "114.2 minutes on 60 vCPUs, with 79 GiB"]}], "warnings_in_those_runs": {"correlation_precision": "With these settings, the correlated method runs partly below double precision."}, "structures": {"about": "r²SCAN's places in the smaller cell, in Å, of the atoms near the change, at the minimum and then at the saddle, where like atoms are paired by nearness. The saddle needn't lie beside the minimum, so the arrows needn't show a single hop, and an atom's periodic image may be nearer to the guest than the place that is shown. A star marks CCSD(T)'s region.", "unit_cell_ang": [[10.609, 0.0, 0.0], [0.0, 10.609, 0.0], [0.0, 0.0, 10.609]], "supercell_ang": [[0.0, 10.609, 0.0], [10.609, 0.0, 0.0], [0.0, 0.0, -10.609]], "atoms": ["F* 0.00 0.00 0.00 → 0.98 1.41 0.75", "Y* 1.35 1.35 -1.35 → 1.47 1.42 -1.42", "Y* -1.14 1.38 1.50 → -1.17 1.46 1.56", "O* -0.07 2.61 -0.05 → -0.62 2.96 0.07", "Y* -1.50 -1.14 -1.38 → -1.55 -1.20 -1.45", "Y* 1.38 -1.50 1.14 → 1.47 -1.51 1.22", "Y* 1.45 3.76 1.20 → 1.33 3.72 1.17", "O* 2.61 0.05 0.07 → 2.70 -0.05 0.01", "O* 0.47 0.05 2.51 → 0.41 -0.06 2.55", "O* 0.05 -2.51 -0.47 → 0.09 -2.30 -0.39", "O* -2.51 0.47 -0.05 → -2.33 0.39 -0.06", "O* 0.05 -0.08 -2.61 → 0.08 -0.02 -2.46", "O 2.80 2.92 -0.40 → 2.80 2.97 -0.44", "O 0.07 2.92 2.81 → 0.07 2.92 2.91", "O 2.95 2.50 2.49 → 2.96 2.48 2.49", "Y 4.11 1.46 0.86 → 4.10 1.45 0.85", "Y 1.45 1.46 3.88 → 1.45 1.43 3.86"]}, "run_times": ["r²SCAN single point, in the DFT code, 2 runs (81 atoms): 7 to 11 s each on 16 vCPUs (AMD EPYC).", "HSE06 single point, in the DFT code, 2 runs (81 atoms): 51 s each on 16 vCPUs (AMD EPYC).", "RPA+ single point on r²SCAN's orbitals, in the DFT code, 2 runs (81 atoms): 919 to 938 s each on 32 vCPUs (AMD EPYC).", "RPA+ single point on HSE06's orbitals, in the DFT code, 2 runs (81 atoms): 1,150 to 1,323 s each on 32 vCPUs (AMD EPYC).", "CCSD(T) within RPA+ single point on HSE06's orbitals, in the DFT code, 2 runs (81 atoms): 4,462 to 6,852 s each on 60 vCPUs (AMD EPYC, Intel Xeon)."]}